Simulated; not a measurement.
{"material": "amorphous SiO₂/largely crystalline HfO₂ with an oxide layer of 75% Ti and 25% Ho", "family": "dipole layers between amorphous silica and largely crystalline hafnia", "design": {"dopant": "Ho", "codopant": "Ti", "share": 75}, "added_cations_1e14_per_cm2": {"Ho": 1.81, "Ti": 5.44}, "method": "Learned potentials made this structure. NEP89 quenched the two films, and PET-MAD relaxed them, and then, with every mass set to 25 u, melted the middle of the stack at 5000 K, held it at 3200 K for 4.5 ps, cooled it to 1400 K in 9 ps and then to 100 K, and relaxed it. r²SCAN in our DFT code at 500 eV (PAW, Γ point, dipole correction) then relaxed it for up to 12 steps, towards 0.12 eV/Å. Atoms tagged 0 stayed where the potentials put them, and those tagged 2 moved as one body. The undoped stacks' and crystalline oxides' values were calculated beforehand in our DFT code, with the same PAW files. A threshold shift is the vacuum step of a blank, which is the same stack with a layer of HfO₂, less this stack's. The learned potential is poor for open 4f shells, so it melted Y in place of Ho, and only the DFT relaxation tells the two apart. There Ho is trivalent, with its 4f electrons held in the core, so their levels are left out of the gap.", "check_against_measurements": "This method missed its check: for six elements, differences between mean shifts were 0.32 V off, where 0.25 was allowed and predicting no change gives 0.44. That supports a large change's direction, and not its size. The other quantities are unchecked. No measured shift was compared for Ho. Measured with Ti alone, in other stacks: about +0.25 V for 1 nm of its oxide (Maeng et al., Applied Physics Letters 96, 082905, 2010).", "limits": "There is no silicon channel, gate metal or fixed charge, and the layer was put at the interface by hand. The potentials have no explicit long-range electrostatics. PET-MAD's energies favour large dipoles more than r²SCAN's do, so it probably exaggerates differences between layers. The slab's free faces can set its gap. The melt's height is fixed by an assumed volume for each oxide, which the added thickness mostly repeats.", "note": "This is one small glass. Its step scatters from glass to glass by 0.6 to 1.2 V, depending on the layer, so only the mean of many is a prediction. A state's shares are as our DFT code divides it among the atoms, and another division would give other shares.", "caution": "Some of these results are doubtful; see the notes after them.", "zero_of_the_shifts": "The blank only adds HfO₂ to HfO₂, which should shift nothing, yet its vacuum step lies 0.26 ± 0.05 V from that of the stack with no layer, for an unknown cause. So the zero of these shifts is unsure by about that much, and those from the blank were mostly more negative than the measured ones. This layer's mean shift is negative from the blank and positive from the stack with no layer, so the calculation doesn't show which way it moves a threshold.", "threshold_shift_of_all_cells_V": {"mean": -0.212, "standard_error": 0.063, "cells": 127, "mean_from_the_stack_with_no_layer": 0.057}, "r2SCAN": {"vacuum_step_hafnia_less_silica_eV": -0.602, "slab_gap_eV": 2.658, "highest_filled_state_shares": {"O": 0.93, "Si": 0.0, "Hf": 0.07, "Ti": 0.0, "Ho": 0.0}, "lowest_empty_state_shares": {"O": 0.19, "Si": 0.0, "Hf": 0.03, "Ti": 0.78, "Ho": 0.0}, "threshold_shift_V": -0.314, "largest_force_left_eV_per_angstrom": 0.089, "dopants": {"Ho": {"effective_coordination_number": 5.32, "oxygen_bond_angstrom": 2.274, "share_of_its_oxygens_on_Si": 0.23, "share_of_its_oxygens_on_Hf": 0.62}, "Ti": {"effective_coordination_number": 4.57, "oxygen_bond_angstrom": 1.879, "share_of_its_oxygens_on_Si": 0.35, "share_of_its_oxygens_on_Hf": 0.57}}, "Si_O_Si_bridges": 42, "oxygens_on_one_Si": 12, "O_O_bonds": 0}, "structure_from_the_learned_potentials": {"cell_angstrom": [10.5, 10.5, 30.0], "elements": "O O O O O O O O O O Si O O Si O Si O Si Si Si O O Si O Si Si O O O O O O O O O Si Si Si Si O O O O Si Si Si Si O O O O O O Si O Si Si Si O Si Si O O O Si O O O O O O O O O Hf O O Hf O O O O Hf Hf O Hf Hf O O O O O O O Hf Hf Hf O O O Hf O O O O Hf O O O O O Hf Hf O O O O Hf O O O Hf Hf O O Hf Hf O O O Hf O Hf O O Hf Hf O Hf O Hf O O O Ti O O Ti O Ti O O O Ti Ho O O O O Ti O O Ti O O Ho O", "tags": "11111101011001100110110011000111111010000000110010101101010001010100000021221212222211112112111112211221111222121222221121212211222221111121221111111111111111111111111", "positions_angstrom": [[2.897, 5.326, 13.389], [5.397, 4.912, 13.47], [9.569, 10.072, 11.337], [1.343, 0.454, 10.31], [9.886, 4.603, 11.238], [1.162, 5.984, 15.158], [4.453, 9.65, 7.224], [0.972, 10.454, 13.22], [8.537, 1.467, 6.775], [8.905, 6.938, 11.346], [4.278, 5.798, 12.67], [7.376, 3.233, 5.462], [0.946, 4.693, 7.464], [1.279, 5.523, 13.609], [5.685, 0.18, 11.056], [6.876, 3.673, 9.385], [5.668, 2.308, 6.987], [5.531, 0.288, 12.657], [1.335, 2.038, 10.705], [7.638, 4.477, 6.503], [7.458, 4.794, 10.407], [6.982, 2.124, 9.876], [7.037, 1.801, 6.247], [3.736, 7.984, 9.283], [9.918, 3.539, 12.436], [10.401, 10.274, 9.975], [4.227, 7.091, 6.876], [0.634, 2.072, 7.055], [2.06, 8.692, 7.357], [0.699, 6.699, 12.668], [6.29, 1.604, 13.208], [4.24, 5.892, 11.046], [8.497, 3.387, 13.237], [10.468, 2.235, 11.619], [4.687, 0.044, 18.856], [10.15, 5.696, 7.488], [9.589, 7.073, 12.846], [1.544, 3.213, 7.793], [5.978, 0.838, 9.634], [6.539, 0.26, 5.87], [0.088, 8.867, 9.189], [5.784, 6.479, 8.852], [7.687, 3.846, 8.001], [4.573, 2.698, 8.113], [5.947, 7.937, 12.725], [4.871, 7.074, 10.063], [0.469, 8.68, 7.607], [9.09, 5.178, 6.362], [5.792, 7.931, 11.089], [5.279, 3.87, 9.028], [6.208, 9.435, 13.253], [10.352, 9.984, 6.832], [2.522, 2.22, 11.794], [9.908, 10.087, 12.933], [9.738, 0.863, 8.962], [1.1, 5.109, 16.516], [5.798, 6.813, 7.245], [8.904, 5.582, 10.449], [4.536, 1.378, 9.069], [9.944, 0.983, 7.362], [3.575, 8.362, 7.694], [7.048, 6.943, 13.277], [6.461, 5.6, 6.416], [4.878, 3.425, 15.868], [6.073, 9.755, 7.087], [3.984, 0.244, 13.134], [9.519, 5.755, 8.981], [6.605, 8.215, 6.935], [3.15, 3.108, 7.452], [6.627, 10.364, 8.502], [1.504, 2.949, 9.381], [10.481, 7.232, 7.09], [4.647, 1.377, 22.721], [9.674, 0.073, 20.92], [1.145, 8.098, 24.11], [1.142, 9.352, 22.527], [2.357, 10.004, 16.786], [6.393, 5.513, 23.01], [1.043, 6.147, 17.786], [1.147, 6.626, 22.722], [6.393, 4.138, 24.48], [8.141, 9.354, 22.527], [9.894, 5.515, 23.01], [4.646, 2.846, 24.112], [4.458, 0.979, 16.431], [8.863, 3.119, 17.397], [8.122, 8.897, 20.508], [6.596, 2.827, 20.489], [8.144, 6.629, 22.72], [2.062, 2.047, 17.583], [2.975, 10.278, 20.832], [1.147, 4.1, 22.53], [3.552, 7.364, 16.697], [6.538, 10.47, 20.926], [7.349, 5.163, 14.25], [3.017, 6.533, 18.707], [0.979, 9.504, 20.468], [2.896, 1.698, 24.538], [2.894, 4.139, 24.488], [10.395, 9.202, 17.386], [4.227, 9.24, 17.196], [9.89, 1.7, 24.537], [2.896, 6.95, 24.538], [9.658, 5.509, 20.921], [10.355, 4.138, 16.611], [8.154, 4.486, 20.375], [3.29, 5.512, 20.386], [6.394, 9.39, 24.486], [8.145, 1.382, 22.712], [4.644, 6.628, 22.719], [1.622, 8.021, 19.281], [9.892, 0.264, 23.011], [4.812, 4.06, 20.17], [6.393, 6.947, 24.537], [9.894, 6.95, 24.536], [4.65, 9.353, 22.525], [4.641, 4.101, 22.529], [2.894, 0.264, 23.01], [6.498, 7.94, 19.919], [7.242, 1.915, 18.05], [1.143, 1.376, 22.727], [4.906, 9.287, 20.416], [4.646, 8.098, 24.11], [4.912, 5.604, 18.272], [2.895, 9.391, 24.479], [8.144, 2.848, 24.106], [6.686, 6.613, 17.903], [7.594, 3.289, 15.669], [8.144, 4.106, 22.524], [6.399, 1.697, 24.535], [8.143, 8.098, 24.111], [9.893, 4.141, 24.482], [6.397, 0.261, 23.01], [2.6, 4.449, 16.599], [6.36, 5.35, 20.864], [3.203, 1.425, 19.245], [7.844, 1.413, 19.944], [9.001, 0.617, 13.796], [1.144, 2.849, 24.114], [6.561, 5.93, 15.954], [2.895, 5.511, 23.015], [9.889, 9.391, 24.482], [6.995, 0.806, 15.717], [9.758, 1.289, 16.899], [5.852, 2.134, 16.816], [3.386, 2.698, 20.625], [9.879, 8.115, 20.068], [2.409, 1.087, 13.226], [0.625, 4.055, 13.403], [0.902, 0.409, 17.358], [9.516, 8.586, 13.435], [7.811, 4.886, 18.347], [8.608, 7.443, 17.781], [7.705, 1.784, 14.326], [8.164, 9.731, 16.86], [4.637, 2.744, 18.376], [2.374, 2.091, 14.736], [4.502, 7.322, 13.274], [9.18, 2.854, 19.471], [3.223, 2.532, 16.246], [6.176, 8.562, 17.032], [1.196, 0.497, 19.167], [10.368, 7.63, 18.306], [8.073, 10.11, 18.926], [9.148, 5.952, 13.939], [4.345, 5.61, 15.687], [4.091, 8.179, 18.994]]}, "structure_after_r2SCAN": {"cell_angstrom": [10.5, 10.5, 30.0], "elements": "O O O O O O O O O O Si O O Si O Si O Si Si Si O O Si O Si Si O O O O O O O O O Si Si Si Si O O O O Si Si Si Si O O O O O O Si O Si Si Si O Si Si O O O Si O O O O O O O O O Hf O O Hf O O O O Hf Hf O Hf Hf O O O O O O O Hf Hf Hf O O O Hf O O O O Hf O O O O O Hf Hf O O O O Hf O O O Hf Hf O O Hf Hf O O O Hf O Hf O O Hf Hf O Hf O Hf O O O Ti O O Ti O Ti O O O Ti Ho O O O O Ti O O Ti O O Ho O", "tags": "11111101011001100110110011000111111010000000110010101101010001010100000021221212222211112112111112211221111222121222221121212211222221111121221111111111111111111111111", "positions_angstrom": [[3.066, 5.182, 13.34], [5.578, 4.773, 13.305], [9.67, 10.04, 11.341], [1.423, 0.405, 10.186], [9.934, 4.46, 11.144], [1.32, 5.916, 15.055], [4.453, 9.65, 7.224], [1.173, 10.308, 13.117], [8.537, 1.467, 6.775], [9.051, 6.857, 11.329], [4.422, 5.676, 12.599], [7.376, 3.233, 5.462], [0.946, 4.693, 7.464], [1.45, 5.422, 13.524], [5.731, 0.111, 11.025], [6.876, 3.673, 9.385], [5.668, 2.308, 6.987], [5.683, 0.185, 12.633], [1.471, 1.963, 10.654], [7.638, 4.477, 6.503], [7.478, 4.776, 10.418], [6.978, 2.124, 9.874], [7.037, 1.801, 6.247], [3.736, 7.984, 9.283], [10.062, 3.44, 12.371], [10.44, 10.277, 9.953], [4.227, 7.091, 6.876], [0.634, 2.072, 7.055], [2.06, 8.692, 7.357], [0.864, 6.576, 12.564], [6.499, 1.482, 13.128], [4.252, 5.866, 10.996], [8.66, 3.267, 13.174], [10.642, 2.123, 11.615], [4.849, -0.04, 18.624], [10.15, 5.696, 7.488], [9.766, 6.96, 12.803], [1.544, 3.213, 7.793], [5.978, 0.838, 9.634], [6.539, 0.26, 5.87], [0.088, 8.867, 9.189], [5.784, 6.479, 8.852], [7.687, 3.846, 8.001], [4.573, 2.698, 8.113], [6.078, 7.823, 12.69], [4.87, 7.068, 10.051], [0.469, 8.68, 7.607], [9.09, 5.178, 6.362], [5.82, 7.887, 11.072], [5.279, 3.87, 9.028], [6.356, 9.321, 13.212], [10.352, 9.984, 6.832], [2.719, 2.094, 11.675], [10.1, 9.967, 12.908], [9.738, 0.863, 8.962], [1.292, 5.003, 16.388], [5.798, 6.813, 7.245], [8.954, 5.507, 10.447], [4.536, 1.378, 9.069], [9.944, 0.983, 7.362], [3.575, 8.362, 7.694], [7.206, 6.827, 13.164], [6.461, 5.6, 6.416], [5.065, 3.36, 15.694], [6.073, 9.755, 7.087], [4.155, 0.149, 13.156], [9.519, 5.755, 8.981], [6.605, 8.215, 6.935], [3.15, 3.108, 7.452], [6.627, 10.364, 8.502], [1.504, 2.949, 9.381], [10.481, 7.232, 7.09], [4.839, 1.329, 22.483], [9.848, 0.027, 20.682], [1.336, 8.05, 23.873], [1.334, 9.304, 22.289], [2.544, 9.923, 16.518], [6.585, 5.465, 22.772], [1.199, 6.025, 17.662], [1.339, 6.578, 22.485], [6.585, 4.09, 24.242], [8.332, 9.306, 22.29], [10.086, 5.467, 22.772], [4.838, 2.798, 23.874], [4.63, 0.926, 16.212], [9.06, 3.027, 17.24], [8.301, 8.815, 20.274], [6.777, 2.752, 20.294], [8.336, 6.581, 22.482], [2.251, 1.956, 17.377], [3.16, 10.233, 20.603], [1.339, 4.052, 22.293], [3.7, 7.268, 16.528], [6.727, 10.392, 20.691], [7.503, 5.032, 14.13], [3.181, 6.443, 18.533], [1.154, 9.454, 20.246], [3.088, 1.651, 24.3], [3.086, 4.092, 24.251], [10.577, 9.098, 17.16], [4.4, 9.128, 16.997], [10.081, 1.652, 24.3], [3.088, 6.902, 24.3], [9.848, 5.47, 20.672], [10.577, 3.996, 16.436], [8.363, 4.411, 20.162], [3.487, 5.455, 20.218], [6.586, 9.342, 24.248], [8.336, 1.334, 22.474], [4.836, 6.58, 22.481], [1.806, 7.961, 19.065], [10.084, 0.216, 22.773], [5.006, 3.983, 19.968], [6.585, 6.899, 24.299], [10.086, 6.902, 24.298], [4.842, 9.305, 22.288], [4.833, 4.053, 22.291], [3.086, 0.216, 22.772], [6.672, 7.871, 19.692], [7.424, 1.868, 17.89], [1.335, 1.328, 22.489], [5.082, 9.225, 20.191], [4.838, 8.05, 23.872], [5.076, 5.507, 18.074], [3.086, 9.343, 24.241], [8.336, 2.8, 23.869], [6.864, 6.517, 17.767], [7.742, 3.172, 15.551], [8.336, 4.058, 22.287], [6.591, 1.649, 24.297], [8.335, 8.05, 23.874], [10.084, 4.093, 24.244], [6.588, 0.213, 22.772], [2.803, 4.384, 16.475], [6.564, 5.296, 20.61], [3.363, 1.349, 19.048], [8.042, 1.331, 19.759], [9.227, 0.471, 13.824], [1.336, 2.802, 23.877], [6.723, 5.829, 15.806], [3.087, 5.464, 22.777], [10.081, 9.343, 24.245], [7.171, 0.685, 15.624], [9.935, 1.192, 16.7], [6.029, 2.069, 16.661], [3.553, 2.644, 20.397], [10.089, 8.078, 19.884], [2.573, 0.988, 13.131], [0.778, 3.972, 13.303], [1.084, 0.31, 17.112], [9.728, 8.465, 13.406], [8.022, 4.802, 18.125], [8.767, 7.395, 17.688], [7.904, 1.65, 14.263], [8.348, 9.582, 16.674], [4.822, 2.648, 18.17], [2.488, 2.039, 14.583], [4.664, 7.169, 13.287], [9.386, 2.774, 19.289], [3.42, 2.449, 16.065], [6.348, 8.452, 16.834], [1.376, 0.404, 18.921], [10.565, 7.555, 18.131], [8.248, 10.042, 18.7], [9.305, 5.843, 13.885], [4.53, 5.534, 15.561], [4.263, 8.084, 18.804]]}, "notes_on_the_results": {"known_limit": "Where our DFT code holds a lanthanide's 4f shell in the core, it uses pslibrary's PAW files with an added f projector. That projector was set by agreement with VASP, so a repeat in VASP isn't wholly independent. "}, "run_times": ["melt and quench of 2 cells with the learned potential PET-MAD, 64 runs (167 atoms): 1,998 to 6,622 s each on 4 vCPUs (AMD EPYC, Intel Xeon).", "r²SCAN relaxation in our DFT code, 128 runs (167 atoms): 124 to 1,223 s each on 16 vCPUs (AMD EPYC, Intel Xeon).", "HSE06 single point in our DFT code, 4 runs (167 atoms): 518 to 1,206 s each on 16 vCPUs (AMD EPYC, Intel Xeon)."]}